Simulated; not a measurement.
{"formula": "LaSi2P6", "space_group": "Cmc2_1", "property": "point defect", "of": {"defect": "Si vacancy", "site": ["Si", "8b", 0.1712, 0.1785, 0.1899]}, "method": {"name": "HSE06 supercell at one k-point, with the atoms held where r²SCAN left them after a search in PBEsol, and corrected for its size", "program": "VASP 6.6.1, with our DFT code for the band gap and the permittivities, and pydefect 0.10.1 for the correction", "known_error": "This sort of defect wasn't checked systematically, but donors' levels deeper than 0.1 eV were 0.3 eV from measured ones on average, and anion vacancies' 0.5 eV."}, "caution": "Some of these results are doubtful; see the notes after them.", "structure": {"cell": {"a": 10.183, "b": 28.373, "c": 10.474}, "sites": [["La", "4a", 0, 0.0413, 0], ["La", "4a", 0, 0.234, 0.4611], ["La", "4a", 0, 0.31, 0.9804], ["La", "4a", 0, 0.4187, 0.575], ["Si", "8b", 0.1608, 0.0807, 0.3981], ["Si", "8b", 0.1707, 0.4336, 0.2164], ["Si", "8b", 0.1712, 0.1785, 0.1899], ["Si", "8b", 0.1772, 0.1649, 0.8569], ["P", "4a", 0, 0.0429, 0.2981], ["P", "4a", 0, 0.0774, 0.7182], ["P", "4a", 0, 0.1554, 0.7239], ["P", "4a", 0, 0.2267, 0.1732], ["P", "4a", 0, 0.3173, 0.6979], ["P", "4a", 0, 0.3455, 0.3666], ["P", "4a", 0, 0.4257, 0.9362], ["P", "4a", 0, 0.4683, 0.113], ["P", "8b", 0.1537, 0.0478, 0.5964], ["P", "8b", 0.1553, 0.3547, 0.223], ["P", "8b", 0.1604, 0.458, 0.8238], ["P", "8b", 0.1653, 0.2669, 0.6898], ["P", "8b", 0.1995, 0.4707, 0.4014], ["P", "8b", 0.2035, 0.156, 0.3953], ["P", "8b", 0.2053, 0.1233, 0.0386], ["P", "8b", 0.2063, 0.2415, 0.8851]], "relaxed_in": "r²SCAN", "starting_structure": "a calculated one from the Materials Project"}, "values": {"host_band_gap_eV": 1.46, "stable_charges": null, "transition_levels": [{"charges": "+1/-2", "above_valence_band_eV": null, "below_conduction_band_eV": null}]}, "ground_state": {"method": "r²SCAN", "program": "our DFT code", "energy_above_hull_meV_per_atom": 0, "magnetic_order": "none"}, "notes_on_the_results": {"notes": ["Charges from +2 to −2 were calculated, in a supercell of 72 atoms whose images lie 10.2 Å apart. There, at one mean-value k-point, away from Γ, VASP relaxed 19 defect structures with PBEsol, and then, with r²SCAN, the best at each charge that the defect held. A relaxation stops, often at its first step in the second functional, once it is predicted to gain under 4 meV more in the first or 8 meV in the second, and that gain is counted. One that runs out of steps may have up to 50 meV left. The size correction (after Kumagai and Oba) uses a static permittivity of 13.4 to 15.2 by axis. Of three sites it is on the one that is lowest at a charge of 0, by 0.02 and 0.96 eV in PBEsol. Its other charges were started only there, and on another site its levels may differ. Of the four sites that Si has, only three were calculated.", "VASP then ran HSE06 on five of the defect's structures and on the perfect cell, with the atoms held. Those are the states that were stable in r²SCAN or might become so, and the hybrid hasn't tested any other charge. The valence-band top is the perfect cell's highest level, moved by r²SCAN's step from its k-point to the true top, and the gap of 1.5 eV is HSE06's by our DFT code.", "The study in r²SCAN has these doubts. The closed shell at a charge of 0 came out unstable beside a stable open one, from whose structure it wasn't started. So a lower form or spin of it may have been missed, and its energy and levels aren't settled. That charge may be the lowest in mid-gap, so the energy there isn't settled. Two or more of the vacancy's holes can bond the anions around it in many ways, and the search began from few of those. In our tests on cations' vacancies a wider one lowered some states by over 1 eV, and changed the stable charges of 25 of 38, mostly by adding a positive one low in the gap. So at the charges that hold that many holes the energy may be too high, and a stable charge or a level may be missing or wrong. A separate search, for the crystal's doping limits, found this defect lower, with a formation energy at the valence-band top of 3.73 eV at a charge of −2, though perhaps on another site. So a stable charge or a level may be missing or wrong here. The hybrid ran only on its structures, so a level beside a charge of 0 isn't settled here either.", "As the Fermi level rises through the gap, the defect's charge seems to go from +1 to −2. (+1/−2) isn't settled, and came out 0.91 eV above the valence-band top and 0.55 eV below the conduction-band bottom. It takes more than one electron at once (negative U), and there the charge 0 lies 0.36 eV higher and −1 lies 0.21 eV higher.", "Counting from the valence-band top, the study from r²SCAN's energies, in the same gap, has (+1/−2) at 0.87 eV. Not all of that study's levels are settled.", "At a charge of +1, with one unpaired electron and 42% of the atoms' spin on one Si, one P atom nearby moves 2.1 Å, into the empty site, and then has 3 P at 2.23 Å. At a charge of −2, one P atom nearby moves 1.6 Å towards the site, and then has 3 P at 2.24 to 2.27 Å, and 5 atoms have between them formed 3 P–P bonds of 2.24 to 2.28 Å.", "Much of the conduction-band bottom lies on La, whose 4f levels r²SCAN misplaces, so the defect's levels are less sure than usual.", "At a charge of +1 it has in effect become P on Si's site beside a vacancy of P. No barrier to that change was calculated, so a plain vacancy may persist, with other levels. Only the nearest neighbours are listed, so longer bonds may be left out.", "The remaining notes are on the crystal's structure and ground state.", "At its size, the gap in r²SCAN is typically 20 to 40% too narrow, by our tests, and can be under half the real one."]}, "run_times": {"this_property": ["Our DFT code, r²SCAN single point (72 atoms, 15 k-points): 26 s on 16 vCPUs (AMD EPYC).", "Our DFT code, HSE06 single point with band energies (72 atoms, 6 k-points, bands at 3 k-points): 45 min on 32 vCPUs (AMD EPYC).", "Our DFT code, r²SCAN single point with band energies (72 atoms, 15 k-points, bands at 4 k-points): 34 s on 16 vCPUs (AMD EPYC).", "Our DFT code, r²SCAN DFPT Γ-point phonons, permittivity and Born charges with their ground state (72 atoms, 3×3×3 k-mesh, further k-points of its own for the field's response): 34 min on 16 vCPUs (AMD EPYC).", "pydefect, finite-size charge corrections, 22 runs: 2 to 4 s each on 4 vCPUs, summing to 57 s.", "Its runs, timed or not, include those on the perfect crystal, and the semilocal search for the defect's structures."]}}